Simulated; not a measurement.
{"fragment": "CH3NH", "formula": "CH4N", "face": "Mo(111)", "about": "Part of a network of reactions for the thermal atomic layer deposition of Mo on itself. The slab was cut from the crystal at rev-vdW-DF2's lattice (a = 3.149 Å), and is 9.7 Å thick, with its lowest 50% of atoms held. In rev-vdW-DF2 its surface energy is 8% above that of the lowest face that was tried, (110). In rev-vdW-DF2's tests of this slab with Cl, CO and an adatom, a finer k-mesh than the energies' moved an energy of adsorption by up to 0.03 eV (1.5%), a wider cell (where the site was the same) by 0.010 eV (0.6%), and more held layers by 0.06 eV (3.7%), where the percentages are of those energies' mean size.", "method": "Plane-wave PAW DFT. rev-vdW-DF2 made the structures and vibrations, from starts that learned potentials proposed, and r²SCAN+rVV10, optB88-vdW and RPBE are single points on those structures. optB88-vdW is close kin to rev-vdW-DF2, so their agreement shows little, and RPBE has no dispersion, so it binds large fragments too weakly. A star marks what is adsorbed. Each fragment is alone in its cell on a clean face, where a film that grows is crowded and rough. Energies are electronic, with no zero-point energy unless they say so. The slab is Mo84, with its lowest 42 atoms held, in a cell of 1.20 nm² by 27.5 Å, with a dipole correction. Its k-mesh is 2×2 shifted for structures and 3×3 shifted for energies, which are extrapolated from a Gaussian smearing of 0.2 eV. Each energy had a search for lower electronic states. rev-vdW-DF2's also tested for a magnet, and the other methods have spin only where it found one. Free molecules and solids were relaxed in rev-vdW-DF2 too, in cells and meshes of their own, and each method has one cutoff for them and the slab. Atoms count as bonded within 1.22 times the sum of their covalent radii plus 0.1 Å, and hollows of different stacking aren't told apart. Wavenumbers are with the slab held still, so by the reduced mass the stretch of a bond to one of its atoms is too low, by up to about half where that atom is much the lighter.", "search": "The learned potential PET-MAD relaxed 40 starts, which were made by docking it at random sites. It then tried 16 changes to the lowest. Another learned potential relaxed 96 more starts. DFT relaxed 4 of the proposed structures.", "known_errors": ["Against 9 binding energies of H, O and small molecules on Ru, Rh and Ir, derived from measurements, the mean absolute error was 0.33 eV (29% of the mean size) in rev-vdW-DF2, 0.49 (43%) in r²SCAN+rVV10, 0.33 (29%) in optB88-vdW and 0.29 (25%) in RPBE. In rev-vdW-DF2, all of them were too strong. RPBE's error is mostly that of NH₃ and two alkanes, which it binds too weakly or not at all. In rev-vdW-DF2, 7 differences between them of over 0.2 eV (0.61 on average) were 25% off, and 100% had the right sign. So rev-vdW-DF2 missed our pass mark (0.2 eV and 25%, with differences under 50% off and 85% right in sign). Trends between faces are barely tested. No measured case had a halogen, a precursor or a large ligand, or was on Mo or a compound.", "A random 75 early fragments were searched again, about three times as hard and from another seed. In rev-vdW-DF2 that found a state over 0.1 eV lower (3% of a mean formation energy) in 6 of them, by at most 0.8 eV. The larger ones among them had had about 50 to 65 starts on PET-MAD, where later ones have 112."], "first_starts_that_became_something_else_on_PET-MAD": {"CH2NH* + H*": 1}, "formation_energy_eV": {"reaction": "CH4(g) + NH3(g) → CH3NH* + 1.5 H2(g)", "rev-vdW-DF2": -0.33, "r²SCAN+rVV10": -0.35, "optB88-vdW": -0.38, "RPBE": 0.45, "range": "0.83 eV, 220% of their mean size (0.05 eV without RPBE)", "signs": "differ, but only by RPBE's"}, "in_rev-vdW-DF2": {"bonded": "N to 2 Mo", "bonds_to_the_slab_Å": {"N5–Mo(s)": [2.17, 2.2]}, "own_bonds_Å": {"C1–H2": 1.1, "C1–H3": 1.1, "C1–H4": 1.1, "C1–N5": 1.47, "N5–H6": 1.03}, "bader_charge_e": -0.53, "bader_charges_e": {"C1": 0.3, "H2": -0.01, "H3": -0.01, "H4": 0.01, "N5": -1.16, "H6": 0.33}, "work_function_eV": {"clean": 4.27, "with_it": 3.94}, "d_band_centre_of_the_bonded_atoms_when_clean_eV": -0.15, "largest_move_of_a_slab_atom_Å": 0.09, "wavenumbers_cm-1": "65 112 165 230 326 403 712 1007 1008 1086 1282 1379 1434 1440 2876 2934 2942 3309", "structure_Å": "C1 0.00 0.00 2.43; H2 -0.26 -0.99 2.02; H3 1.04 -0.03 2.81; H4 -0.67 0.18 3.29; N5 -0.17 1.02 1.38; H6 0.02 1.95 1.77; Mo(s) 0.64 0.71 -0.64; Mo(s) -1.89 1.19 0.07"}, "run_times": ["a search for a fragment's poses with the learned potential PET-MAD (90 atoms): 175 s on 16 vCPUs (Intel Xeon).", "relaxations with a learned potential, and not DFT (90 atoms): 7 s on one shared H100.", "rev-vdW-DF2 relaxation of a slab, 5 runs (84 to 90 atoms): 71 to 508 s each on 16 vCPUs (AMD EPYC, Intel Xeon).", "rev-vdW-DF2 single point on a slab, with a search for lower electronic states, 2 runs (84 atoms): 73 to 595 s each on 16 vCPUs (AMD EPYC, Intel Xeon).", "r²SCAN+rVV10 single point on a slab, with a search for lower electronic states, 2 runs (84 to 90 atoms): 220 to 544 s each on 16 vCPUs (AMD EPYC, Intel Xeon).", "optB88-vdW single point on a slab, with a search for lower electronic states, 2 runs (84 to 90 atoms): 70 to 99 s each on 16 vCPUs (AMD EPYC, Intel Xeon).", "RPBE single point on a slab, with a search for lower electronic states, 2 runs (84 to 90 atoms): 80 to 150 s each on 16 vCPUs (AMD EPYC, Intel Xeon).", "a run of the DFT code that needed more memory (90 atoms): 506 s on 16 vCPUs (AMD EPYC).", "rev-vdW-DF2 single point on a slab, with a search for lower electronic states (90 atoms): 646 s on 32 vCPUs (Intel Xeon).", "rev-vdW-DF2 force constants of an adsorbate by finite differences in the DFT code (90 atoms): 1,911 s on 16 vCPUs (Intel Xeon)."]}